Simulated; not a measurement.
{"formula": "CeTcIrSi2", "space_group": "I-4m2", "property": "orbital make-up of the electronic states", "method": {"name": "r²SCAN, with Löwdin's projections of the states", "program": "our DFT code", "known_error": "In our tests on 61 crystals, our DFT code and VASP agreed within 0.05 eV on a centre and 1 point on a share nine times in ten, but another choice of orbitals often changes a share by 10 to 60% of itself, and typically moves a centre by 0.1 eV, or by 0.3 for an early metal's d and 0.7 for a metal's p."}, "notes": ["Our DFT code projects the states on free atoms' orbitals, made orthogonal by Löwdin's method, and our own script averages over energy, so counts and shares are approximate.", "A shell's centre is the mean energy of the middle 80% of its filled states, over all its element's atoms, and its marks are the means around their 10% and 90% points. Its count includes its share of the bonds, so a formally empty shell has one too.", "Energies are from the Fermi level, and states are counted down to −12 eV, or −17 for Ce 5d and Si 3p. A shell may have gaps between its marks, so its centre is a mean and needn't be a level. Weight in a distant band can pull a mark far out, and the centre too.", "Densities of states are of both spins, and are converged to about 5%, except beside narrow peaks and in dips. Those at the Fermi level are averaged over about 0.1 eV, so beside a steep edge they take in its tail.", "The rest of the states lies in shells that aren't named, such as most elements' outer s, or in no orbital, as between the atoms. Most metals' empty p shells aren't projected on, so their neighbours' counts and shares take in part of that weight.", "The d shell of Ce is wide enough to take in part of the neighbours' states, so its weight in the filled states and at the Fermi level can be too high.", "These states are calculated without spin–orbit coupling, which would split Ce 4f and Ir 5d.", "The remaining notes are on the crystal's structure and ground state.", "r²SCAN leaves the 4f electron of trivalent Ce at the Fermi level, which can make an insulator a metal. A partly filled 4f shell has several states in r²SCAN, and a calculation can end in one that is up to 0.1 eV per atom above the lowest.", "r²SCAN can give a metal moments that are too large, or that the real one lacks, and can choose the wrong order."], "values": {"filled_shells": {"Ce 5d": {"electrons_per_atom": 2.3, "centre_eV": -2.82, "lower_mark_eV": -7.7, "upper_mark_eV": -0.3}, "Ce 4f": {"electrons_per_atom": 1.1, "centre_eV": -0.54, "lower_mark_eV": -2.5, "upper_mark_eV": -0.1}, "Tc 4d": {"electrons_per_atom": 6.4, "centre_eV": -2.1, "lower_mark_eV": -5.2, "upper_mark_eV": -0.5}, "Ir 5d": {"electrons_per_atom": 8.0, "centre_eV": -3.34, "lower_mark_eV": -5.5, "upper_mark_eV": -1.3}, "Si 3p": {"electrons_per_atom": 2.7, "centre_eV": -3.63, "lower_mark_eV": -6.1, "upper_mark_eV": -1.2}}, "states_at_the_fermi_level_per_eV_per_atom": 0.74, "mean_states_per_eV_per_atom_in_ranges_from_the_fermi_level": {"−1.5 to 0 eV": 0.8, "−0.3 to 0 eV": 0.92, "0 to 0.3 eV": 0.58, "0 to 1.5 eV": 1.67}, "shares_at_the_fermi_level_percent": {"Ce 4f": 35, "Tc 4d": 24, "Ce 5d": 15, "Si 3p": 10, "Ir 5d": 6, "the rest": 10}, "states_at_the_fermi_level_per_eV_per_atom_of_its_element": {"Ce 5d": 0.56, "Ce 4f": 1.29, "Tc 4d": 0.88, "Ir 5d": 0.23, "Si 3p": 0.18}}, "structure": {"cell": {"a": 4.223, "c": 9.752}, "sites": [["Ce", "2a", 0, 0, 0], ["Tc", "2c", 0, 0.5, 0.25], ["Ir", "2d", 0, 0.5, 0.75], ["Si", "4e", 0, 0, 0.3672]], "relaxed_in": "r²SCAN", "starting_structure": "a calculated one from the Alexandria database"}, "ground_state": {"method": "r²SCAN", "program": "our DFT code", "energy_above_hull_meV_per_atom": 0, "magnetic_order": "ferromagnetic"}, "notes_on_the_results": {"notes": ["Within 1.5 eV of the Fermi level the density of states, per eV and atom and averaged over about 0.1 eV, is highest (4.95) at +1.40 eV. Within 1.5 eV of the Fermi level it is lowest (0.52) at +0.20 eV."]}, "run_times": {"this_property": ["Our DFT code, r²SCAN single point with density of states (5 atoms, 9×9×9 k-mesh, 17×17×17 k-mesh for the density of states, spin-polarised): 63 s on 16 vCPUs (Intel Xeon)."]}}